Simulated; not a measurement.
{"series": "on several surfaces: first Ti(OiPr)₄ binds at X–H and loses OiPr as iPrOH; and in this step H₂O replaces the grafted group's OiPr with OH, releasing iPrOH", "what_changes": "the surface", "about": "These values are gathered from the members' own records, and the series may have further members that aren't given here. A pair of members is compared in the methods that have both. The methods disagree on it if two put it in opposite orders, each by more than any stated margin, and it's otherwise too close to tell if one is within that margin. Signs are counted likewise. A percentage is null where the mean size is within the margin. Agreement between methods doesn't show that they're right.", "quantities": [{"quantity": "the barrier from the lowest earlier minimum on the surface to the saddle, in eV", "methods_and_checks": ["Plane-wave PAW DFT on slabs in VASP 6.6.1, with no zero-point terms. A learned potential proposed the structures, r²SCAN+rVV10 converged them, and any other method is a single point on those. This sort of step missed our check against measurements. Against 4 measured apparent activation energies, of silanes with silica's OH and of water with Al–CH₃, with zero-point terms added, r²SCAN+rVV10 was off by 0.27 eV on average (31% of their mean size), and too low in 2. On the same structures the error was 0.26 eV (30%) in HSE06-D3(BJ), 0.28 eV (33%) in rev-vdW-DF2, 0.48 eV (56%) in RPBE. Of 5 differences over 0.3 eV between those cases, r²SCAN+rVV10 had the right sign in 3, and was off by 0.45 eV (55%) on average. One reference was measured in supercritical CO₂, and one is our slope through two measured rates. No barrier of a metal precursor, or on a nitride, was checked. As a rough test of energies, one molecule's ligand exchanges in r²SCAN+rVV10 released this share of a whole cycle's measured heat, which includes the film's condensation: 72% for Al₂O₃. These checks, and any counts of repeated searches, are from calculations in our DFT code, another code. On our DFT code's structures for 81 cases, VASP's barriers and energies differed from that code's by a mean 0.016 eV in r²SCAN+rVV10 (1.4% of their mean size), by 0.009 eV or less in HSE06-D3(BJ) and RPBE (under 1%), and by 0.031 eV in rev-vdW-DF2 (3%). In the 38 quickest of 64 cases that were repeated whole, r²SCAN+rVV10's values differed by a median 0.013 eV (1%). But three of those searches ended with another path or site, and had values up to fourfold, or 1.5 eV, apart. RPBE has no dispersion term, so can put a state that dispersion binds, as it does a large adsorbed molecule, far too high. The methods' agreement is therefore also counted without it."], "members": [{"member": "hydroxylated monoclinic HfO₂(001), with 7.6 bridging OH per nm²", "note": "Its own record lists a doubt. It counts from the gas bound at another site.", "r²SCAN+rVV10": 0.9, "HSE06-D3(BJ)": 0.89, "rev-vdW-DF2": 0.87, "RPBE": 0.98}, {"member": "hydroxylated monoclinic ZrO₂(-111), with 4.5 bridging OH per nm²", "r²SCAN+rVV10": 0.73, "HSE06-D3(BJ)": 0.83, "rev-vdW-DF2": 0.8, "RPBE": 1.14}, {"member": "hydroxylated monoclinic ZrO₂(001), with 7.5 bridging OH per nm²", "note": "Its own record lists a doubt. It counts from the gas bound at another site.", "r²SCAN+rVV10": 1.47, "HSE06-D3(BJ)": 1.56, "rev-vdW-DF2": 1.43, "RPBE": 1.51}, {"member": "hydroxylated α-Al₂O₃(0001), with 15.3 bridging OH per nm²", "r²SCAN+rVV10": 1.08, "HSE06-D3(BJ)": 1.19, "rev-vdW-DF2": 1.08, "RPBE": 1.24}], "agreement": {"margin": 0.03, "all methods but RPBE": {"on_each_member's_sign": {"agree": 4, "disagree": 0}, "on_each_pair's_order": {"agree": 6, "disagree": 0}}, "all methods": {"on_each_member's_sign": {"agree": 4, "disagree": 0}, "on_each_pair's_order": {"agree": 5, "disagree": 1}}, "HSE06-D3(BJ) against r²SCAN+rVV10": {"on_each_member's_sign": {"agree": 4, "disagree": 0}, "on_each_pair's_order": {"agree": 6, "disagree": 0}, "mean_difference": 0.0725, "mean_absolute_difference_as_percent_of_the_mean_size": 7.4, "mean_absolute_difference_in_changes_between_members_as_percent_of_their_mean_size": 15.4}, "rev-vdW-DF2 against r²SCAN+rVV10": {"on_each_member's_sign": {"agree": 4, "disagree": 0}, "on_each_pair's_order": {"agree": 6, "disagree": 0}, "mean_difference": 0.0, "mean_absolute_difference_as_percent_of_the_mean_size": 3.3, "mean_absolute_difference_in_changes_between_members_as_percent_of_their_mean_size": 15.0}, "RPBE against r²SCAN+rVV10": {"on_each_member's_sign": {"agree": 4, "disagree": 0}, "on_each_pair's_order": {"agree": 5, "disagree": 1}, "mean_difference": 0.172, "mean_absolute_difference_as_percent_of_the_mean_size": 16.5, "mean_absolute_difference_in_changes_between_members_as_percent_of_their_mean_size": 49.6}}}, {"quantity": "the largest rise on the whole way from the reactants to the products, any desorption included, in eV", "methods_and_checks": ["Plane-wave PAW DFT on slabs in VASP 6.6.1, with no zero-point terms. A learned potential proposed the structures, r²SCAN+rVV10 converged them, and any other method is a single point on those. This sort of step missed our check against measurements. Against 4 measured apparent activation energies, of silanes with silica's OH and of water with Al–CH₃, with zero-point terms added, r²SCAN+rVV10 was off by 0.27 eV on average (31% of their mean size), and too low in 2. On the same structures the error was 0.26 eV (30%) in HSE06-D3(BJ), 0.28 eV (33%) in rev-vdW-DF2, 0.48 eV (56%) in RPBE. Of 5 differences over 0.3 eV between those cases, r²SCAN+rVV10 had the right sign in 3, and was off by 0.45 eV (55%) on average. One reference was measured in supercritical CO₂, and one is our slope through two measured rates. No barrier of a metal precursor, or on a nitride, was checked. As a rough test of energies, one molecule's ligand exchanges in r²SCAN+rVV10 released this share of a whole cycle's measured heat, which includes the film's condensation: 72% for Al₂O₃. These checks, and any counts of repeated searches, are from calculations in our DFT code, another code. On our DFT code's structures for 81 cases, VASP's barriers and energies differed from that code's by a mean 0.016 eV in r²SCAN+rVV10 (1.4% of their mean size), by 0.009 eV or less in HSE06-D3(BJ) and RPBE (under 1%), and by 0.031 eV in rev-vdW-DF2 (3%). In the 38 quickest of 64 cases that were repeated whole, r²SCAN+rVV10's values differed by a median 0.013 eV (1%). But three of those searches ended with another path or site, and had values up to fourfold, or 1.5 eV, apart. RPBE has no dispersion term, so can put a state that dispersion binds, as it does a large adsorbed molecule, far too high. The methods' agreement is therefore also counted without it."], "members": [{"member": "hydroxylated monoclinic HfO₂(001), with 7.6 bridging OH per nm²", "note": "Its own record lists a doubt. It counts from the gas bound at another site.", "r²SCAN+rVV10": 1.48, "HSE06-D3(BJ)": 1.38, "rev-vdW-DF2": 1.31, "RPBE": 0.98}, {"member": "hydroxylated monoclinic ZrO₂(-111), with 4.5 bridging OH per nm²", "r²SCAN+rVV10": 0.89, "HSE06-D3(BJ)": 0.9, "rev-vdW-DF2": 0.84, "RPBE": 1.14}, {"member": "hydroxylated monoclinic ZrO₂(001), with 7.5 bridging OH per nm²", "note": "Its own record lists a doubt. It counts from the gas bound at another site.", "r²SCAN+rVV10": 1.47, "HSE06-D3(BJ)": 1.56, "rev-vdW-DF2": 1.43, "RPBE": 1.51}, {"member": "hydroxylated α-Al₂O₃(0001), with 15.3 bridging OH per nm²", "r²SCAN+rVV10": 1.14, "HSE06-D3(BJ)": 1.19, "rev-vdW-DF2": 1.08, "RPBE": 1.24}], "agreement": {"margin": 0.03, "all methods but RPBE": {"on_each_member's_sign": {"agree": 4, "disagree": 0}, "on_each_pair's_order": {"agree": 5, "disagree": 0, "too_close_to_tell": 1}}, "all methods": {"on_each_member's_sign": {"agree": 4, "disagree": 0}, "on_each_pair's_order": {"agree": 3, "disagree": 2, "too_close_to_tell": 1}}, "HSE06-D3(BJ) against r²SCAN+rVV10": {"on_each_member's_sign": {"agree": 4, "disagree": 0}, "on_each_pair's_order": {"agree": 5, "disagree": 0, "too_close_to_tell": 1}, "mean_difference": 0.0125, "mean_absolute_difference_as_percent_of_the_mean_size": 5.0, "mean_absolute_difference_in_changes_between_members_as_percent_of_their_mean_size": 29.0}, "rev-vdW-DF2 against r²SCAN+rVV10": {"on_each_member's_sign": {"agree": 4, "disagree": 0}, "on_each_pair's_order": {"agree": 5, "disagree": 0, "too_close_to_tell": 1}, "mean_difference": -0.08, "mean_absolute_difference_as_percent_of_the_mean_size": 6.4, "mean_absolute_difference_in_changes_between_members_as_percent_of_their_mean_size": 19.0}, "RPBE against r²SCAN+rVV10": {"on_each_member's_sign": {"agree": 4, "disagree": 0}, "on_each_pair's_order": {"agree": 3, "disagree": 2, "too_close_to_tell": 1}, "mean_difference": -0.0275, "mean_absolute_difference_as_percent_of_the_mean_size": 17.9, "mean_absolute_difference_in_changes_between_members_as_percent_of_their_mean_size": 110.0}}}, {"quantity": "the saddle's energy from the gas, in eV", "methods_and_checks": ["Plane-wave PAW DFT on slabs in VASP 6.6.1, with no zero-point terms. A learned potential proposed the structures, r²SCAN+rVV10 converged them, and any other method is a single point on those. This sort of step missed our check against measurements. Against 4 measured apparent activation energies, of silanes with silica's OH and of water with Al–CH₃, with zero-point terms added, r²SCAN+rVV10 was off by 0.27 eV on average (31% of their mean size), and too low in 2. On the same structures the error was 0.26 eV (30%) in HSE06-D3(BJ), 0.28 eV (33%) in rev-vdW-DF2, 0.48 eV (56%) in RPBE. Of 5 differences over 0.3 eV between those cases, r²SCAN+rVV10 had the right sign in 3, and was off by 0.45 eV (55%) on average. One reference was measured in supercritical CO₂, and one is our slope through two measured rates. No barrier of a metal precursor, or on a nitride, was checked. As a rough test of energies, one molecule's ligand exchanges in r²SCAN+rVV10 released this share of a whole cycle's measured heat, which includes the film's condensation: 72% for Al₂O₃. These checks, and any counts of repeated searches, are from calculations in our DFT code, another code. On our DFT code's structures for 81 cases, VASP's barriers and energies differed from that code's by a mean 0.016 eV in r²SCAN+rVV10 (1.4% of their mean size), by 0.009 eV or less in HSE06-D3(BJ) and RPBE (under 1%), and by 0.031 eV in rev-vdW-DF2 (3%). In the 38 quickest of 64 cases that were repeated whole, r²SCAN+rVV10's values differed by a median 0.013 eV (1%). But three of those searches ended with another path or site, and had values up to fourfold, or 1.5 eV, apart. RPBE has no dispersion term, so can put a state that dispersion binds, as it does a large adsorbed molecule, far too high. The methods' agreement is therefore also counted without it."], "members": [{"member": "hydroxylated monoclinic HfO₂(001), with 7.6 bridging OH per nm²", "note": "Its own record lists a doubt.", "r²SCAN+rVV10": -0.16, "HSE06-D3(BJ)": 0.0, "rev-vdW-DF2": -0.02, "RPBE": 0.65}, {"member": "hydroxylated monoclinic ZrO₂(-111), with 4.5 bridging OH per nm²", "r²SCAN+rVV10": 0.13, "HSE06-D3(BJ)": 0.24, "rev-vdW-DF2": 0.25, "RPBE": 0.94}, {"member": "hydroxylated monoclinic ZrO₂(001), with 7.5 bridging OH per nm²", "note": "Its own record lists a doubt.", "r²SCAN+rVV10": 0.48, "HSE06-D3(BJ)": 0.72, "rev-vdW-DF2": 0.58, "RPBE": 1.19}, {"member": "hydroxylated α-Al₂O₃(0001), with 15.3 bridging OH per nm²", "r²SCAN+rVV10": 0.26, "HSE06-D3(BJ)": 0.48, "rev-vdW-DF2": 0.34, "RPBE": 0.98}], "agreement": {"margin": 0.03, "all methods but RPBE": {"on_each_member's_sign": {"agree": 3, "disagree": 0, "too_close_to_tell": 1}, "on_each_pair's_order": {"agree": 6, "disagree": 0}}, "all methods": {"on_each_member's_sign": {"agree": 3, "disagree": 1}, "on_each_pair's_order": {"agree": 6, "disagree": 0}}, "HSE06-D3(BJ) against r²SCAN+rVV10": {"on_each_member's_sign": {"agree": 3, "disagree": 0, "too_close_to_tell": 1}, "on_each_pair's_order": {"agree": 6, "disagree": 0}, "mean_difference": 0.182, "mean_absolute_difference_as_percent_of_the_mean_size": 70.9, "mean_absolute_difference_in_changes_between_members_as_percent_of_their_mean_size": 22.0}, "rev-vdW-DF2 against r²SCAN+rVV10": {"on_each_member's_sign": {"agree": 3, "disagree": 0, "too_close_to_tell": 1}, "on_each_pair's_order": {"agree": 6, "disagree": 0}, "mean_difference": 0.11, "mean_absolute_difference_as_percent_of_the_mean_size": 42.7, "mean_absolute_difference_in_changes_between_members_as_percent_of_their_mean_size": 9.8}, "RPBE against r²SCAN+rVV10": {"on_each_member's_sign": {"agree": 3, "disagree": 1}, "on_each_pair's_order": {"agree": 6, "disagree": 0}, "mean_difference": 0.762, "mean_absolute_difference_as_percent_of_the_mean_size": 296.1, "mean_absolute_difference_in_changes_between_members_as_percent_of_their_mean_size": 19.0}}}, {"quantity": "the adsorption energy, in eV", "methods_and_checks": ["Plane-wave PAW DFT on slabs in VASP 6.6.1, with no zero-point terms. A learned potential proposed the structures, r²SCAN+rVV10 converged them, and any other method is a single point on those. This sort of step missed our check against measurements. Against 4 measured apparent activation energies, of silanes with silica's OH and of water with Al–CH₃, with zero-point terms added, r²SCAN+rVV10 was off by 0.27 eV on average (31% of their mean size), and too low in 2. On the same structures the error was 0.26 eV (30%) in HSE06-D3(BJ), 0.28 eV (33%) in rev-vdW-DF2, 0.48 eV (56%) in RPBE. Of 5 differences over 0.3 eV between those cases, r²SCAN+rVV10 had the right sign in 3, and was off by 0.45 eV (55%) on average. One reference was measured in supercritical CO₂, and one is our slope through two measured rates. No barrier of a metal precursor, or on a nitride, was checked. As a rough test of energies, one molecule's ligand exchanges in r²SCAN+rVV10 released this share of a whole cycle's measured heat, which includes the film's condensation: 72% for Al₂O₃. These checks, and any counts of repeated searches, are from calculations in our DFT code, another code. On our DFT code's structures for 81 cases, VASP's barriers and energies differed from that code's by a mean 0.016 eV in r²SCAN+rVV10 (1.4% of their mean size), by 0.009 eV or less in HSE06-D3(BJ) and RPBE (under 1%), and by 0.031 eV in rev-vdW-DF2 (3%). In the 38 quickest of 64 cases that were repeated whole, r²SCAN+rVV10's values differed by a median 0.013 eV (1%). But three of those searches ended with another path or site, and had values up to fourfold, or 1.5 eV, apart. RPBE has no dispersion term, so can put a state that dispersion binds, as it does a large adsorbed molecule, far too high. The methods' agreement is therefore also counted without it."], "members": [{"member": "hydroxylated monoclinic HfO₂(001), with 7.6 bridging OH per nm²", "note": "Its own record lists a doubt.", "r²SCAN+rVV10": -1.05, "HSE06-D3(BJ)": -0.88, "rev-vdW-DF2": -0.89, "RPBE": -0.33}, {"member": "hydroxylated monoclinic ZrO₂(-111), with 4.5 bridging OH per nm²", "r²SCAN+rVV10": -0.61, "HSE06-D3(BJ)": -0.59, "rev-vdW-DF2": -0.55, "RPBE": -0.2}, {"member": "hydroxylated monoclinic ZrO₂(001), with 7.5 bridging OH per nm²", "note": "Its own record lists a doubt.", "r²SCAN+rVV10": -0.99, "HSE06-D3(BJ)": -0.84, "rev-vdW-DF2": -0.85, "RPBE": -0.32}, {"member": "hydroxylated α-Al₂O₃(0001), with 15.3 bridging OH per nm²", "r²SCAN+rVV10": -0.82, "HSE06-D3(BJ)": -0.71, "rev-vdW-DF2": -0.74, "RPBE": -0.25}], "agreement": {"margin": 0.03, "all methods but RPBE": {"on_each_member's_sign": {"agree": 4, "disagree": 0}, "on_each_pair's_order": {"agree": 6, "disagree": 0}}, "all methods": {"on_each_member's_sign": {"agree": 4, "disagree": 0}, "on_each_pair's_order": {"agree": 5, "disagree": 0, "too_close_to_tell": 1}}, "HSE06-D3(BJ) against r²SCAN+rVV10": {"on_each_member's_sign": {"agree": 4, "disagree": 0}, "on_each_pair's_order": {"agree": 6, "disagree": 0}, "mean_difference": 0.113, "mean_absolute_difference_as_percent_of_the_mean_size": 13.0, "mean_absolute_difference_in_changes_between_members_as_percent_of_their_mean_size": 32.9}, "rev-vdW-DF2 against r²SCAN+rVV10": {"on_each_member's_sign": {"agree": 4, "disagree": 0}, "on_each_pair's_order": {"agree": 6, "disagree": 0}, "mean_difference": 0.11, "mean_absolute_difference_as_percent_of_the_mean_size": 12.7, "mean_absolute_difference_in_changes_between_members_as_percent_of_their_mean_size": 24.2}, "RPBE against r²SCAN+rVV10": {"on_each_member's_sign": {"agree": 4, "disagree": 0}, "on_each_pair's_order": {"agree": 5, "disagree": 0, "too_close_to_tell": 1}, "mean_difference": 0.592, "mean_absolute_difference_as_percent_of_the_mean_size": 68.3, "mean_absolute_difference_in_changes_between_members_as_percent_of_their_mean_size": 69.1}}}, {"quantity": "the reaction energy, in eV", "methods_and_checks": ["Plane-wave PAW DFT on slabs in VASP 6.6.1, with no zero-point terms. A learned potential proposed the structures, r²SCAN+rVV10 converged them, and any other method is a single point on those. This sort of step missed our check against measurements. Against 4 measured apparent activation energies, of silanes with silica's OH and of water with Al–CH₃, with zero-point terms added, r²SCAN+rVV10 was off by 0.27 eV on average (31% of their mean size), and too low in 2. On the same structures the error was 0.26 eV (30%) in HSE06-D3(BJ), 0.28 eV (33%) in rev-vdW-DF2, 0.48 eV (56%) in RPBE. Of 5 differences over 0.3 eV between those cases, r²SCAN+rVV10 had the right sign in 3, and was off by 0.45 eV (55%) on average. One reference was measured in supercritical CO₂, and one is our slope through two measured rates. No barrier of a metal precursor, or on a nitride, was checked. As a rough test of energies, one molecule's ligand exchanges in r²SCAN+rVV10 released this share of a whole cycle's measured heat, which includes the film's condensation: 72% for Al₂O₃. These checks, and any counts of repeated searches, are from calculations in our DFT code, another code. On our DFT code's structures for 81 cases, VASP's barriers and energies differed from that code's by a mean 0.016 eV in r²SCAN+rVV10 (1.4% of their mean size), by 0.009 eV or less in HSE06-D3(BJ) and RPBE (under 1%), and by 0.031 eV in rev-vdW-DF2 (3%). In the 38 quickest of 64 cases that were repeated whole, r²SCAN+rVV10's values differed by a median 0.013 eV (1%). But three of those searches ended with another path or site, and had values up to fourfold, or 1.5 eV, apart. RPBE has no dispersion term, so can put a state that dispersion binds, as it does a large adsorbed molecule, far too high. The methods' agreement is therefore also counted without it."], "members": [{"member": "hydroxylated monoclinic HfO₂(001), with 7.6 bridging OH per nm²", "note": "Its own record lists a doubt.", "r²SCAN+rVV10": 0.29, "HSE06-D3(BJ)": 0.32, "rev-vdW-DF2": 0.27, "RPBE": -0.52}, {"member": "hydroxylated monoclinic ZrO₂(-111), with 4.5 bridging OH per nm²", "r²SCAN+rVV10": 0.19, "HSE06-D3(BJ)": 0.24, "rev-vdW-DF2": 0.17, "RPBE": -0.5}, {"member": "hydroxylated monoclinic ZrO₂(001), with 7.5 bridging OH per nm²", "note": "Its own record lists a doubt.", "r²SCAN+rVV10": 0.3, "HSE06-D3(BJ)": 0.37, "rev-vdW-DF2": 0.3, "RPBE": -0.16}, {"member": "hydroxylated α-Al₂O₃(0001), with 15.3 bridging OH per nm²", "r²SCAN+rVV10": 0.23, "HSE06-D3(BJ)": 0.27, "rev-vdW-DF2": 0.22, "RPBE": -0.3}], "agreement": {"margin": 0.03, "all methods but RPBE": {"on_each_member's_sign": {"agree": 4, "disagree": 0}, "on_each_pair's_order": {"agree": 4, "disagree": 0, "too_close_to_tell": 2}}, "all methods": {"on_each_member's_sign": {"agree": 0, "disagree": 4}, "on_each_pair's_order": {"agree": 2, "disagree": 1, "too_close_to_tell": 3}}, "HSE06-D3(BJ) against r²SCAN+rVV10": {"on_each_member's_sign": {"agree": 4, "disagree": 0}, "on_each_pair's_order": {"agree": 4, "disagree": 0, "too_close_to_tell": 2}, "mean_difference": 0.0475, "mean_absolute_difference_as_percent_of_the_mean_size": 18.8, "mean_absolute_difference_in_changes_between_members_as_percent_of_their_mean_size": 33.3}, "rev-vdW-DF2 against r²SCAN+rVV10": {"on_each_member's_sign": {"agree": 4, "disagree": 0}, "on_each_pair's_order": {"agree": 5, "disagree": 0, "too_close_to_tell": 1}, "mean_difference": -0.0125, "mean_absolute_difference_as_percent_of_the_mean_size": 5.0, "mean_absolute_difference_in_changes_between_members_as_percent_of_their_mean_size": 17.9}, "RPBE against r²SCAN+rVV10": {"on_each_member's_sign": {"agree": 0, "disagree": 4}, "on_each_pair's_order": {"agree": 3, "disagree": 1, "too_close_to_tell": 2}, "mean_difference": -0.623, "mean_absolute_difference_as_percent_of_the_mean_size": 246.5, "mean_absolute_difference_in_changes_between_members_as_percent_of_their_mean_size": 310.3}}}]}